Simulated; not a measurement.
{"formula": "Ca2PdIn3", "space_group": "P6_3/mmc", "property": "electric field gradients and quadrupole couplings", "method": {"name": "r²SCAN", "program": "dft", "known_error": "In our tests on 74 crystals, 83 quadrupole couplings of various elements lay typically 10% from the measured ones, and within 25% four times in five, though small ones can be far off."}, "notes": ["The gradients are for atoms at rest. Vzz is the tensor's principal value of largest size. A coupling is the size of eQVzz/h, for the isotope's tabulated quadrupole moment Q (Stone, IAEA, INDC(NDS)-0833, 2021).", "Spin–orbit coupling is left out, which can move the gradients at and beside In. In our tests it moved some heavy elements' by next to nothing, and Bi's in Bi₂Se₃ by over half."], "caution": "Some of these results are doubtful; see the notes after them.", "values": {"sites": {"Ca": {"Vzz_1e21_V_per_m2": 0.67, "asymmetry": 0.0, "isotope": "43Ca", "quadrupole_coupling_size_MHz": 0.665, "highest_NQR_line_MHz": 0.143}, "Pd": {"Vzz_1e21_V_per_m2": null}, "In": {"Vzz_1e21_V_per_m2": -9.12, "asymmetry": 0.41, "Vzz_axis": "along c", "isotope": "115In", "quadrupole_coupling_size_MHz": 170, "highest_NQR_line_MHz": 28.0}}}, "structure": {"cell": {"a": 5.984, "c": 9.233}, "sites": [["Ca", "4f", "1/3", "2/3", 0.0569], ["Pd", "2a", 0, 0, 0], ["In", "6h", 0.8349, 0.6698, 0.25]], "relaxed_in": "r²SCAN", "starting_structure": "a calculated one from the Alexandria database"}, "ground_state": {"method": "r²SCAN", "program": "dft", "energy_above_hull_meV_per_atom": 59, "magnetic_order": "none"}, "notes_on_the_results": {"notes": ["In 10²¹ V/m², Vzz comes out as −0.17 (asymmetry 0.00) at Pd. That isn't given as a value, since it changes much with the k-points.", "By Löwdin's projections, In's p orbital along the axis of Vzz holds 0.96 electrons, and the two across it 0.74 each on average. These counts move charge from anions to cations, so they compare only between sites with like neighbours, and to about 0.03 electron. In our tests such counts followed large changes of a gradient, but not always those of about 10%.", "At Ca, a coarser mesh of k-points may change the gradient by up to a quarter, or by 0.04 × 10²¹ V/m² where it is small."]}, "run_times": {"this_property": ["r²SCAN single point with electric field gradients (12 atoms, 847 k-points): 11 s on 16 vCPUs (AMD EPYC).", "r²SCAN single point with electric field gradients (12 atoms, 486 k-points): 20 s on 4 vCPUs (AMD EPYC).", "r²SCAN single point (12 atoms, 486 k-points): 33 s on 4 vCPUs (AMD EPYC).", "Together these used 6.5 vCPU-minutes."]}}